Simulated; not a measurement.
{"formula": "BaAl2O4", "space_group": "P6_322", "property": "a calculation that gave no result", "of": {"calculation": "a search for hops in a learned potential", "settings": {"ion": "O", "by": "vacancy"}}, "method": {"name": "a search for hops in a learned potential, for the crystal as relaxed in r²SCAN", "program": "UPET 0.3.1, and the DFT code"}, "notes": ["The remaining notes are on the crystal's structure and ground state.", "The gap in r²SCAN is typically 20 to 30% too narrow, by our tests."], "structure": {"cell": {"a": 5.203, "c": 8.894}, "sites": [["Ba", "2b", 0, 0, 0.25], ["Al", "4f", "1/3", "2/3", 0.0541], ["O", "2c", "1/3", "2/3", 0.25], ["O", "6g", 0.6463, 0, 0]], "relaxed_in": "r²SCAN", "starting_structure": "a calculated one from the Materials Project"}, "ground_state": {"method": "r²SCAN", "program": "dft", "energy_above_hull_meV_per_atom": 0, "magnetic_order": "none"}, "notes_on_the_results": {"notes": ["No barrier is given for O by vacancies, since the search in the learned potential failed to reach the saddle of a hop that may decide the barrier, and a second search, in PET-OMat, gave no sound path either. So DFT had no sound path to calculate. The search ran in the learned potential PET-MAD, in a supercell of 56 atoms that repeats every 8.9 Å, with the crystal's lattice held. The vacancy's forms were then relaxed again in a cell of 168 atoms (13.7 Å), whose energies are given. The potential has no notion of charge. In PET-MAD the perfect supercell is slightly unstable: relaxed from small random shifts, its atoms end up to 0.44 Å from their sites, and its energy falls by 1.9 meV per atom, or 0.11 eV in all. The hops are those of the distorted supercell, with one of each kind standing for the rest. The vacancy is lowest at O1. It is 0.16 eV higher at O2. Halfway along, and roughly relaxed by the potential in the smaller cell, one hop whose saddle wasn't reached lies at 1.07 eV. The search broke down there, so that is no result. Its band had its highest image at 1.98 eV when given up, which is no result either. Every barrier, place, length and energy here, but the perfect crystal's, comes from structures that the learned potential relaxed and DFT didn't. Fixed settings of the search for hops, unless a run says otherwise: BFGS relaxes the defect's forms to 0.015 eV/Å or for 150 steps, whichever comes first. A band starts with 5 to 9 images between its ends, and has springs of 1 eV/Å² and the improved tangent. FIRE moves it to 0.3 eV/Å or for 25 steps, and then, with its top image climbing and looser limits for the others, to 0.04 eV/Å or for 80 steps. A band that passes a resting place is split there. A top image that hasn't settled is then moved on its own, by BFGS. A hop is given up if its ends relax to other places, if over 0.12 eV/Å is left on its top image, or if an atom jumps over 2.2 Å between images. In a larger cell BFGS relaxes each form and saddle to 0.01 eV/Å or for 110 steps, with a saddle kept from moving along its band. Any band still running 120 minutes into the search is stopped, and so is any relaxation at 180 minutes. Within one search, any second potential only recalculates the energies, with no atom moved, and its figures aren't given here."]}, "run_times": {"this_calculation": ["The learned potential PET-MAD, relaxations and nudged elastic bands for a vacancy's hops (55 atoms, minima and saddles relaxed again with 167 atoms): 10 min on 16 vCPUs (AMD EPYC).", "The learned potential PET-OMat, relaxations and nudged elastic bands for a vacancy's hops, unfinished (55 atoms): 22 min on 16 vCPUs (AMD EPYC).", "Together these used 8.6 vCPU-hours."]}}